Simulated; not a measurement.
{"formula": "VNi4Ge", "space_group": "C2/m", "property": "magnetic ground state among collinear orders", "method": {"name": "r²SCAN", "program": "dft", "known_error": "On metals of V to Ni other than oxides and halides in our tests, it told rightly whether a magnet has a net moment or is an antiferromagnet in 82 of 96, made strong magnets' net moments 14% too large on average, and gave moments to 13 of 22 that have no magnetic order. Its competing phases and elements may have used any of our builds. Put on one zero, their energies agreed within 0.13 meV per atom in nine of ten, but about one magnetic run in fifty ended in another state."}, "notes": ["The moments are spins alone, and a site's is that within a sphere whose radius is about 0.4 of its atom's shortest bond.", "A label such as Ni1 counts that element's sites, in the structure's order.", "Plain r²SCAN's moments in the antiferromagnetic metals that we tested were about right where the measured ones are large, but 1 to 2 μB too high where those are about 2 μB or less. Plain r²SCAN also gives moments, small or large, to many metals that have no magnetic order."], "caution": "Some of these results are doubtful; see the notes after them.", "values": {"magnetic_order": "antiferromagnetic", "kind_of_order_is_decided_in_this_method": false, "net_moment_μB_per_formula_unit": 0.0, "site_moments_μB": {"V": [0.29, -0.29], "Ni1": [0.13, -0.13], "Ni2": [0.13, -0.13]}, "list_of_orders": [{"order": "the ground state's order (spins opposed in all of the V–V pairs at 4.40 Å)", "energy_meV_per_magnetic_atom": -4.1}, {"order": "parallel spins (0.2 μB on V)", "energy_meV_per_magnetic_atom": 0}, {"order": "no moments", "energy_meV_per_magnetic_atom": 8.4}]}, "structure": {"cell": {"a": 4.247, "b": 7.696, "c": 4.247, "beta": 103.82}, "sites": [["V", "2a", 0, 0, 0], ["Ni", "4g", 0, 0.3344, 0], ["Ni", "4h", 0, 0.1637, 0.5], ["Ge", "2d", 0, 0.5, 0.5]], "relaxed_in": "r²SCAN", "starting_structure": "a calculated one from the Alexandria database"}, "ground_state": {"method": "r²SCAN", "program": "dft", "energy_above_hull_meV_per_atom": 38}, "notes_on_the_results": {"notes": ["By their coarse meshes of k-points, the list's energies can be several meV off.", "The magnetic order is undecided, since the lowest states are too close to rank with confidence. One of them has a net moment of 0.5 μB per formula unit, and the values are for another. Spins are parallel out to 4.25 Å, and opposed in all of the V–V pairs at 4.40 Å and in none at 5.24 Å. The spins form alternating (010) layers, 3.8 Å apart. DFT often gives a metal weak moments that the real one lacks, so this one's may not be real.", "This is the lowest state found from seven collinear starts. The list's distances and energies, per V, are from rougher runs with fewer k-points, on the structure relaxed from parallel spins. With the full k-points, and relaxed only where that promised a gain, this state lies 3.6 meV per V below parallel spins. Relaxing this order promised next to no gain, so its structure is the one to which the parallel start relaxed."]}}